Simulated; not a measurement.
{"case": "Se in place of Sb at the interface of InAs on GaSb(001)", "method": "The results below are calculated by density functional theory, and not measured. Each follows the name of its functional. The learned potential PET-MAD relaxed 54 starting structures. From its lowest and displacements of the best, r²SCAN in our DFT code (PAW, 500 eV, Gaussian smearing of 0.1 eV) relaxed 12 to 0.02 eV/Å on a shifted 3×3 k-mesh, and gave the listed sites' values on 7×7. The cell keeps the clean superlattice's size. HSE06, also in our DFT code, ran on the whole cell at r²SCAN's structures. Its value is its difference from r²SCAN on 2×2, added to r²SCAN's. Taking that on 2×2 with another shift instead moves the energies and shifts that are given by up to 0.01 eV. Band edges are the bulk crystal's in the same functional, placed in the cell by the potential at its atoms. A site has spin only where a moment is given. Nothing has spin–orbit coupling.", "check_against_measurements": "Eight partition energies, of B, P and As between Si or Ge and SiGe and of Be and Zn at junctions on GaAs and InP, were compared with values worked out from measured concentrations, after scaling to the measured alloy where that differed. r²SCAN had the preferred side right in all eight and missed them by 0.05 eV (root mean square), and HSE06 by 0.07 eV, against 0.12 eV for guessing no preference. Arsenic was tested only against Ge, and the values on Si are means over two ordered alloys, of which that with 25% Ge gave P no preference. No measurement tested the segregation energies to the interface itself, the shifts, the offsets, any interstitial, any other dopant or host, or any other sort of junction.", "numerical_checks": "In 13 cases at such junctions, r²SCAN single points in VASP came within 0.02 eV of our DFT code's for one segregation energy each and any shift, and a finer k-mesh moved those by up to 0.02 eV. A longer search found no lower site for that energy. In eight more, with Li, Na, Cu, Br, Tl, Pb, Sc and Cd, r²SCAN in VASP came within 0.03 eV.", "limits": "This is one ordered interface at 0 K, with one dopant atom in each cell. It has no steps, dislocations, vacancies, clusters or second phases, which can dominate a real sample, and nothing tests whether so much of the dopant would dissolve.", "interface": "Calculated figures here are r²SCAN's, unless another method is named. The cell is a coherent (001) superlattice of 32 Å of GaSb and 29 Å of InAs, in the zinc-blende structure, at r²SCAN's lattice constant of GaSb (a = 6.132 Å). The InAs is stretched by 0.4% in the plane. Both interfaces have In–Sb bonds. In r²SCAN the clean cell has no gap on a k-mesh through Γ, so a small shift of the bands can move charge between the layers. The atoms and the period were relaxed in r²SCAN from the ideal lattice's sites. No intermixed or stepped interface was tried, and there are no dislocations.", "definitions": "The segregation energy is that of the cell with Se on the lowest site found at the interface, less that with it on the lowest found in one side's interior, both in place of Sb. It is negative where the dopant prefers the interface, which reaches from about 4.1 Å under the boundary to 3.2 Å over it. The boundary is the height at which GaSb, below, meets InAs. The energies in sites count from that lowest site at the interface. Every cell is neutral and has one dopant, so in an interior too the dopants form a sheet. Its carriers can pass to the other side, 1 to 2 nm away, so that reference isn't a bulk crystal's at a set Fermi level. The shift is the rise that the dopant gives to the bands of InAs against those of GaSb, from the electrostatic potential at each side's deep atoms, followed along its slope to the boundary. Only one of the cell's two interfaces is doped. An offset is the edge of InAs less that of GaSb. It wasn't tried in place of Ga, In or As or as an interstitial, where it may lie lower.", "warnings": ["There is no value at a lower density, so how far the results are from a lone dopant's is untested."], "dopant_density_in_1e14_per_cm2": 1.33, "segregation_energy_eV": {"from the interior of GaSb": {"r2SCAN": -0.26, "HSE06": -0.24}}, "band_offset_shift_eV": {"r2SCAN": null, "HSE06": null}, "lowest_site_at_the_interface": {"relaxed_in": "r2SCAN", "place": "the first atomic layer of GaSb", "sort": "in place of Sb", "height_over_the_boundary_A": -0.9, "neighbours": "2 Ga at 2.61 Å and 2 In at 2.76 Å", "replaces_atom": 81}, "band_offsets_eV": {"r2SCAN": {"clean": {"valence": -0.4, "conduction": -0.77}}, "HSE06": {"clean": {"valence": -0.42, "conduction": -0.87}}}, "sites": [{"relaxed_in": "r2SCAN", "place": "the interior of GaSb", "sort": "in place of Sb", "height_over_the_boundary_A": -16.2, "neighbours": "4 Ga at 2.62 Å", "replaces_atom": 41, "counts_as_the_interface": false, "energy_eV": {"r2SCAN": 0.26, "HSE06": 0.24}}, {"relaxed_in": "r2SCAN", "place": "the seventh atomic layer of GaSb", "sort": "in place of Sb", "height_over_the_boundary_A": -10.1, "neighbours": "4 Ga at 2.62 to 2.63 Å", "replaces_atom": 57, "counts_as_the_interface": false, "energy_eV": {"r2SCAN": 0.26}}, {"relaxed_in": "r2SCAN", "place": "the third atomic layer of GaSb", "sort": "in place of Sb", "height_over_the_boundary_A": -4.0, "neighbours": "4 Ga at 2.61 to 2.64 Å", "replaces_atom": 73, "counts_as_the_interface": true, "energy_eV": {"r2SCAN": 0.23}, "band_offset_shift_eV": {"r2SCAN": null}}, {"relaxed_in": "r2SCAN", "place": "the first atomic layer of GaSb", "sort": "in place of Sb", "height_over_the_boundary_A": -0.9, "neighbours": "2 Ga at 2.61 Å and 2 In at 2.76 Å", "replaces_atom": 81, "counts_as_the_interface": true, "energy_eV": {"r2SCAN": 0.0, "HSE06": 0.0}, "band_offset_shift_eV": {"r2SCAN": null, "HSE06": null}}], "change_in_an_electrons_potential_energy": {"about": "In r²SCAN, with the dopant on that lowest site: the median over the other atoms in slices of 4 Å, against the deep atoms of GaSb.", "height_over_the_boundary_A": [-30, -26, -22, -18, -14, -10, -6, -3, 2, 6, 10, 14, 18, 22, 26, 28], "eV": [0.08, 0.06, 0.04, 0.01, -0.02, -0.06, -0.13, -0.19, -0.2, -0.09, -0.01, 0.04, 0.07, 0.09, 0.09, 0.09]}, "why_null": ["For r²SCAN's shift, HSE06's shift and a shift in sites: the doped cell has a partly filled band or bent bands, so that the shift depends on where it's read."], "structures": {"about": "Cartesian positions in Å, both relaxed in r²SCAN. The doped one has the lowest site at the interface, and began from PET-MAD's relaxed structure. Atoms count from 1.", "cell": [[8.672, 0.0, 0.0], [0.0, 8.672, 0.0], [0.0, 0.0, 61.5355]], "boundary_z": 32.34, "clean": ["Sb -0.001 2.169 0.822", "Sb -0.002 6.504 0.822", "Sb 4.335 2.169 0.822", "Sb 4.335 6.505 0.823", "Ga -0.002 0.000 2.342", "Ga -0.001 4.337 2.342", "Ga 4.335 0.001 2.343", "Ga 4.334 4.337 2.342", "Sb 2.166 0.001 3.878", "Sb 2.167 4.337 3.879", "Sb 6.503 0.001 3.879", "Sb 6.503 4.337 3.878", "Ga 2.166 2.169 5.411", "Ga 2.167 6.505 5.411", "Ga 6.503 2.169 5.411", "Ga 6.502 6.505 5.411", "Sb -0.001 2.169 6.945", "Sb -0.001 6.505 6.944", "Sb 4.335 2.169 6.944", "Sb 4.335 6.505 6.945", "Ga -0.001 0.001 8.478", "Ga -0.001 4.337 8.478", "Ga 4.335 0.001 8.478", "Ga 4.335 4.337 8.478", "Sb 2.167 0.001 10.011", "Sb 2.167 4.337 10.012", "Sb 6.503 0.001 10.012", "Sb 6.503 4.337 10.011", "Ga 2.167 2.169 11.545", "Ga 2.167 6.505 11.545", "Ga 6.503 2.169 11.545", "Ga 6.503 6.505 11.545", "Sb -0.001 2.169 13.078", "Sb -0.001 6.505 13.078", "Sb 4.335 2.169 13.078", "Sb 4.335 6.505 13.078", "Ga -0.001 0.001 14.612", "Ga -0.001 4.337 14.612", "Ga 4.335 0.001 14.612", "Ga 4.335 4.337 14.612", "Sb 2.167 0.001 16.145", "Sb 2.167 4.337 16.145", "Sb 6.503 0.001 16.145", "Sb 6.503 4.336 16.145", "Ga 2.167 2.169 17.678", "Ga 2.167 6.505 17.678", "Ga 6.503 2.168 17.679", "Ga 6.503 6.504 17.678", "Sb 0.000 2.168 19.212", "Sb -0.001 6.504 19.212", "Sb 4.335 2.168 19.212", "Sb 4.335 6.504 19.212", "Ga 0.000 0.000 20.745", "Ga 0.000 4.336 20.745", "Ga 4.336 0.000 20.745", "Ga 4.336 4.336 20.745", "Sb 2.168 0.000 22.279", "Sb 2.168 4.336 22.279", "Sb 6.504 0.000 22.279", "Sb 6.504 4.336 22.279", "Ga 2.168 2.168 23.812", "Ga 2.168 6.504 23.812", "Ga 6.504 2.168 23.812", "Ga 6.504 6.504 23.812", "Sb 0.000 2.168 25.345", "Sb 0.000 6.504 25.345", "Sb 4.336 2.168 25.345", "Sb 4.336 6.504 25.345", "Ga 0.000 0.000 26.879", "Ga 0.000 4.336 26.879", "Ga 4.336 0.000 26.879", "Ga 4.336 4.336 26.879", "Sb 2.168 0.000 28.411", "Sb 2.168 4.336 28.412", "Sb 6.504 0.000 28.412", "Sb 6.504 4.336 28.412", "Ga 2.168 2.168 29.947", "Ga 2.168 6.504 29.948", "Ga 6.504 2.168 29.948", "Ga 6.504 6.504 29.948", "Sb 0.000 2.168 31.468", "Sb 0.000 6.504 31.467", "Sb 4.336 2.168 31.467", "Sb 4.336 6.504 31.468", "In 0.000 0.000 33.227", "In 0.000 4.336 33.226", "In 4.336 0.000 33.226", "In 4.335 4.336 33.227", "As 2.168 0.000 34.748", "As 2.167 4.336 34.749", "As 6.504 0.000 34.748", "As 6.504 4.336 34.748", "In 2.168 2.168 36.273", "In 2.168 6.504 36.273", "In 6.504 2.168 36.272", "In 6.503 6.504 36.273", "As -0.001 2.168 37.792", "As 0.000 6.504 37.792", "As 4.336 2.167 37.792", "As 4.336 6.504 37.792", "In 0.000 0.000 39.313", "In -0.001 4.336 39.313", "In 4.336 0.000 39.313", "In 4.336 4.335 39.313", "As 2.168 0.000 40.833", "As 2.168 4.335 40.833", "As 6.504 0.000 40.833", "As 6.503 4.336 40.833", "In 2.168 2.168 42.353", "In 2.168 6.503 42.353", "In 6.504 2.168 42.353", "In 6.504 6.504 42.353", "As 0.000 2.167 43.873", "As 0.000 6.503 43.873", "As 4.336 2.168 43.873", "As 4.336 6.504 43.873", "In 0.000 -0.001 45.393", "In 0.000 4.335 45.392", "In 4.336 0.000 45.393", "In 4.336 4.336 45.393", "As 2.168 0.000 46.912", "As 2.168 4.336 46.913", "As 6.504 0.000 46.913", "As 6.504 4.335 46.912", "In 2.168 2.168 48.432", "In 2.168 6.504 48.433", "In 6.504 2.168 48.433", "In 6.504 6.503 48.432", "As 0.000 2.167 49.952", "As -0.001 6.504 49.952", "As 4.336 2.168 49.952", "As 4.336 6.504 49.953", "In 0.000 -0.001 51.473", "In 0.000 4.336 51.472", "In 4.336 0.000 51.472", "In 4.335 4.336 51.473", "As 2.168 0.000 52.992", "As 2.167 4.336 52.993", "As 6.503 0.000 52.992", "As 6.504 4.336 52.992", "In 2.167 2.167 54.512", "In 2.168 6.504 54.512", "In 6.504 2.168 54.512", "In 6.503 6.504 54.512", "As -0.001 2.168 56.033", "As -0.001 6.504 56.033", "As 4.335 2.168 56.033", "As 4.335 6.504 56.033", "In -0.001 -0.001 57.552", "In -0.001 4.336 57.552", "In 4.335 0.000 57.552", "In 4.334 4.336 57.552", "As 2.167 0.000 59.077", "As 2.167 4.336 59.078", "As 6.503 0.000 59.077", "As 6.503 4.336 59.076", "In 2.167 2.168 60.599", "In 2.167 6.504 60.599", "In 6.503 2.168 60.599", "In 6.502 6.503 60.598"], "doped": ["Sb -0.007 2.181 0.857", "Sb -0.007 6.517 0.857", "Sb 4.329 2.181 0.857", "Sb 4.329 6.517 0.857", "Ga -0.006 0.012 2.376", "Ga -0.006 4.348 2.376", "Ga 4.330 0.012 2.376", "Ga 4.330 4.348 2.376", "Sb 2.162 0.012 3.913", "Sb 2.162 4.348 3.913", "Sb 6.498 0.012 3.913", "Sb 6.498 4.348 3.913", "Ga 2.162 2.180 5.445", "Ga 2.162 6.516 5.445", "Ga 6.498 2.180 5.445", "Ga 6.498 6.516 5.445", "Sb -0.006 2.180 6.979", "Sb -0.006 6.516 6.979", "Sb 4.330 2.180 6.979", "Sb 4.330 6.516 6.979", "Ga -0.006 0.012 8.511", "Ga -0.006 4.347 8.511", "Ga 4.330 0.012 8.511", "Ga 4.330 4.348 8.511", "Sb 2.162 0.012 10.045", "Sb 2.162 4.348 10.045", "Sb 6.498 0.012 10.045", "Sb 6.498 4.348 10.045", "Ga 2.162 2.180 11.578", "Ga 2.162 6.516 11.577", "Ga 6.498 2.180 11.578", "Ga 6.498 6.516 11.577", "Sb -0.006 2.180 13.112", "Sb -0.006 6.516 13.112", "Sb 4.330 2.180 13.112", "Sb 4.330 6.516 13.110", "Ga -0.007 0.012 14.644", "Ga -0.007 4.348 14.645", "Ga 4.330 0.011 14.644", "Ga 4.330 4.349 14.644", "Sb 2.162 0.012 16.178", "Sb 2.161 4.349 16.178", "Sb 6.497 0.012 16.178", "Sb 6.497 4.349 16.178", "Ga 2.161 2.181 17.709", "Ga 2.160 6.517 17.712", "Ga 6.496 2.181 17.709", "Ga 6.498 6.517 17.712", "Sb -0.008 2.182 19.240", "Sb -0.007 6.518 19.249", "Sb 4.328 2.182 19.244", "Sb 4.328 6.518 19.245", "Ga -0.008 0.017 20.778", "Ga -0.008 4.347 20.777", "Ga 4.328 0.014 20.778", "Ga 4.328 4.349 20.778", "Sb 2.160 0.015 22.312", "Sb 2.160 4.350 22.312", "Sb 6.495 0.014 22.312", "Sb 6.495 4.351 22.312", "Ga 2.163 2.182 23.846", "Ga 2.165 6.518 23.845", "Ga 6.490 2.183 23.844", "Ga 6.489 6.518 23.846", "Sb -0.010 2.183 25.374", "Sb -0.009 6.519 25.372", "Sb 4.327 2.182 25.389", "Sb 4.326 6.518 25.387", "Ga -0.009 0.014 26.904", "Ga -0.009 4.352 26.904", "Ga 4.327 0.022 26.928", "Ga 4.327 4.341 26.928", "Sb 2.146 0.024 28.455", "Sb 2.146 4.343 28.455", "Sb 6.508 0.022 28.454", "Sb 6.508 4.345 28.455", "Ga 2.137 2.184 30.012", "Ga 2.161 6.520 29.968", "Ga 6.513 2.183 30.007", "Ga 6.487 6.520 29.972", "Se -0.011 2.184 31.494", "Sb -0.010 6.520 31.487", "Sb 4.326 2.185 31.506", "Sb 4.323 6.520 31.493", "In -0.011 0.048 33.238", "In -0.011 4.319 33.239", "In 4.325 0.015 33.251", "In 4.325 4.355 33.251", "As 2.152 0.036 34.756", "As 2.152 4.334 34.756", "As 6.497 0.036 34.756", "As 6.497 4.334 34.757", "In 2.155 2.185 36.311", "In 2.141 6.521 36.278", "In 6.490 2.185 36.311", "In 6.500 6.522 36.279", "As -0.014 2.185 37.822", "As -0.015 6.521 37.806", "As 4.322 2.185 37.822", "As 4.321 6.521 37.789", "In -0.013 0.012 39.343", "In -0.012 4.359 39.342", "In 4.323 0.005 39.335", "In 4.323 4.365 39.335", "As 2.157 0.016 40.857", "As 2.157 4.355 40.856", "As 6.490 0.016 40.856", "As 6.490 4.355 40.856", "In 2.155 2.186 42.380", "In 2.156 6.521 42.382", "In 6.493 2.186 42.379", "In 6.492 6.521 42.381", "As -0.012 2.185 43.900", "As -0.012 6.521 43.901", "As 4.324 2.185 43.898", "As 4.324 6.521 43.900", "In -0.012 0.018 45.422", "In -0.012 4.353 45.422", "In 4.324 0.018 45.421", "In 4.325 4.352 45.422", "As 2.157 0.017 46.942", "As 2.157 4.353 46.942", "As 6.492 0.017 46.942", "As 6.492 4.353 46.942", "In 2.157 2.185 48.463", "In 2.158 6.521 48.463", "In 6.493 2.185 48.463", "In 6.493 6.521 48.463", "As -0.010 2.184 49.984", "As -0.011 6.520 49.983", "As 4.325 2.184 49.984", "As 4.325 6.520 49.984", "In -0.010 0.016 51.504", "In -0.010 4.352 51.504", "In 4.326 0.016 51.504", "In 4.326 4.352 51.504", "As 2.158 0.015 53.025", "As 2.158 4.351 53.025", "As 6.494 0.015 53.025", "As 6.494 4.352 53.025", "In 2.159 2.183 54.545", "In 2.159 6.519 54.545", "In 6.495 2.183 54.545", "In 6.495 6.519 54.545", "As -0.009 2.183 56.067", "As -0.009 6.519 56.067", "As 4.327 2.183 56.067", "As 4.327 6.519 56.067", "In -0.008 0.015 57.585", "In -0.008 4.350 57.586", "In 4.328 0.015 57.585", "In 4.328 4.350 57.585", "As 2.160 0.014 59.111", "As 2.160 4.350 59.111", "As 6.496 0.014 59.111", "As 6.496 4.350 59.111", "In 2.161 2.182 60.633", "In 2.161 6.518 60.633", "In 6.497 2.182 60.633", "In 6.497 6.518 60.633"]}, "run_times": ["r²SCAN relaxation in our DFT code, 13 runs (160 atoms): 419 to 1,088 s each on 16 vCPUs (AMD EPYC, Intel Xeon).", "search of the dopant's sites with the learned potential PET-MAD (160 atoms): 135 s on 16 vCPUs (AMD EPYC).", "r²SCAN single point in our DFT code, 4 runs (160 atoms): 306 to 333 s each on 32 vCPUs (AMD EPYC, Intel Xeon).", "r²SCAN single point in our DFT code, 5 runs (160 atoms): 443 to 503 s each on 60 vCPUs (Intel Xeon).", "HSE06 single point in our DFT code, 6 runs (160 atoms): 134 to 508 s each on 60 vCPUs (AMD EPYC, Intel Xeon).", "r²SCAN single point in our DFT code, 6 runs (160 atoms): 92 to 144 s each on 16 vCPUs (AMD EPYC).", "r²SCAN band edges of a bulk crystal in our DFT code, 4 runs (2 atoms): 5 to 9 s each on 16 vCPUs (AMD EPYC).", "HSE06 band edges of a bulk crystal in our DFT code, 2 runs (2 atoms): 11 to 12 s each on 16 vCPUs (AMD EPYC)."]}